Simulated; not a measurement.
{"formula": "AgNiSe3", "space_group": "C2/m", "property": "orbital make-up of the electronic states", "method": {"name": "r²SCAN, with Löwdin's projections of the states", "program": "our DFT code", "known_error": "In our tests on 61 crystals, our DFT code and VASP agreed within 0.05 eV on a centre and 1 point on a share nine times in ten, but another choice of orbitals often changes a share by 10 to 60% of itself, and typically moves a centre by 0.1 eV, or by 0.3 for an early metal's d and 0.7 for a metal's p."}, "notes": ["Our DFT code projects the states on free atoms' orbitals, made orthogonal by Löwdin's method, and our own script averages over energy, so counts and shares are approximate.", "A shell's centre is the mean energy of the middle 80% of its filled states, over all its element's atoms, and its marks are the means around their 10% and 90% points. Its count includes its share of the bonds, so a formally empty shell has one too.", "Energies are from the Fermi level, and states are counted down to −12 eV, or −17 for Se 4p. A shell may have gaps between its marks, so its centre is a mean and needn't be a level. Weight in a distant band can pull a mark far out, and the centre too.", "Densities of states are of both spins, and are converged to about 5%, except beside narrow peaks and in dips. Those at the Fermi level are averaged over about 0.1 eV, so beside a steep edge they take in its tail.", "The rest of the states lies in shells that aren't named, such as most elements' outer s, or in no orbital, as between the atoms. Most metals' empty p shells aren't projected on, so their neighbours' counts and shares take in part of that weight.", "These states are calculated without spin–orbit coupling, which would split Se 4p."], "caution": "The crystal's structure or ground state is in some doubt; see the notes after the results.", "values": {"filled_shells": {"Ag 4d": {"electrons_per_atom": 9.8, "centre_eV": -3.94, "lower_mark_eV": -5.0, "upper_mark_eV": -2.4}, "Ni 3d": {"electrons_per_atom": 8.6, "centre_eV": -2.36, "lower_mark_eV": -4.2, "upper_mark_eV": -1.0}, "Se 4p": {"electrons_per_atom": 4.4, "centre_eV": -3.67, "lower_mark_eV": -6.3, "upper_mark_eV": -0.8}}, "states_at_the_fermi_level_per_eV_per_atom": 0.13, "mean_states_per_eV_per_atom_in_ranges_from_the_fermi_level": {"−1.5 to 0 eV": 0.67, "−0.3 to 0 eV": 0.35, "0 to 0.3 eV": 0.14, "0 to 1.5 eV": 0.4}, "shares_at_the_fermi_level_percent": {"Se 4p": 61, "Ni 3d": 24, "Ag 4d": 10, "the rest": 6}, "states_at_the_fermi_level_per_eV_per_atom_of_its_element": {"Ag 4d": 0.062, "Ni 3d": 0.15, "Se 4p": 0.13}}, "structure": {"cell": {"a": 6.822, "b": 11.795, "c": 5.736, "beta": 118.62}, "sites": [["Ag", "4i", 0.1238, 0, 0.289], ["Ni", "4g", 0, 0.3325, 0], ["Se", "4i", 0.4886, 0, 0.2274], ["Se", "8j", 0.0846, 0.1938, 0.7441]], "relaxed_in": "r²SCAN", "starting_structure": "a calculated one from the Alexandria database"}, "ground_state": {"method": "r²SCAN", "program": "our DFT code", "energy_above_hull_meV_per_atom": 57, "magnetic_order": "antiferromagnetic"}, "notes_on_the_results": {"notes": ["Within 1.5 eV of the Fermi level the density of states, per eV and atom and averaged over about 0.1 eV, is highest (0.98) at −1.35 eV. Within 1.5 eV of the Fermi level it is lowest (0.11) at +0.05 eV.", "The remaining notes are on the crystal's structure and ground state.", "Only some starts reach its moments, and DFT often gives such a metal moments that the real one lacks, so this one's may not be real.", "The ground state's bands, in r²SCAN, touch or overlap only slightly, and that functional can close a real gap."]}, "run_times": {"this_property": ["Our DFT code, r²SCAN single point with density of states (20 atoms, 144 k-points, 847-point k-mesh for the density of states, spin-polarised): 6.8 min on 16 vCPUs (AMD EPYC)."]}}